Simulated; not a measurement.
{"formula": "MgMnUO6", "space_group": "P4_2nm", "property": "Bader charges", "method": {"name": "r²SCAN+U (U = 1.7 eV on Mn and 1 eV on uranium), with Bader's analysis of the density", "program": "our DFT code", "known_error": "In our tests on over 100 crystals, our DFT code's and VASP's mean charges of an element differed by 0.01 e in the median, and by about 0.3 e at most, in perchlorates, where our DFT code's match a calculation with all the electrons."}, "notes": ["A Bader charge is not an oxidation state: in a salt it's usually smaller, and in an alloy it also counts how the atoms share the space.", "Our own script averages the atoms' charges, and gives any maximum of the density on a bond between two like atoms of a non-metal or metalloid to those atoms.", "The values leave out spin–orbit coupling.", "The remaining notes are on the crystal's structure and ground state.", "In our tests on oxides, the gap in r²SCAN with a U missed measured ones by 0.5 eV on average, and was about as often too wide as too narrow.", "r²SCAN+U can choose the wrong magnetic order, or give one to a crystal that really has none."], "values": {"mean_charges_e": {"Mg": 1.77, "Mn": 2.05, "U": 3.05, "O": -1.14}, "mean_basin_volumes_Å3": {"Mg": 4.7, "Mn": 6.8, "U": 14.0, "O": 12.9}}, "structure": {"cell": {"a": 4.702, "c": 9.292}, "sites": [["Mg", "2a", 0, 0, 0], ["Mn", "2a", 0, 0, 0.3298], ["U", "2a", 0, 0, 0.6653], ["O", "4c", 0.187, 0.187, 0.4863], ["O", "4c", 0.1863, 0.1863, 0.1756], ["O", "4c", 0.2096, 0.2096, 0.8297]], "relaxed_in": "r²SCAN+U (U = 1.7 eV on Mn and 1 eV on uranium)", "starting_structure": "a calculated one from the Alexandria database"}, "ground_state": {"method": "r²SCAN+U", "program": "our DFT code", "energy_above_hull_meV_per_atom": 45, "magnetic_order": "ferromagnetic"}, "run_times": {"this_property": ["Our DFT code, r²SCAN+U single point with Bader charges (18 atoms, 196 k-points, spin-polarised): 2.1 min on 4 vCPUs (Intel Xeon)."]}}